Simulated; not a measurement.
{"formula": "Ba8RhAgAu2", "space_group": "P2/m", "property": "electric field gradients and quadrupole couplings", "method": {"name": "r²SCAN", "program": "dft", "known_error": "These runs use's own PAW data, which differ from the ground state's."}, "notes": ["The gradients are for atoms at rest. Vzz is the tensor's principal value of largest size. A coupling is the size of eQVzz/h, for the isotope's tabulated quadrupole moment Q (Stone, IAEA, INDC(NDS)-0833, 2021). A site's number counts its element's sites in the structure's order.", "Spin–orbit coupling is left out, which can move the gradients at and beside Au. In our tests it moved some heavy elements' by next to nothing, and Bi's in Bi₂Se₃ by over half.", "At Ba1, Ba2, Ba3, Rh and Ag, a coarser mesh of k-points may change the gradient by up to a quarter, or by 0.04 × 10²¹ V/m² where it is small."], "caution": "Some of these results are doubtful; see the notes after them.", "structure": {"cell": {"a": 7.655, "b": 9.627, "c": 7.755, "beta": 90.29}, "sites": [["Ba", "2m", 0.2716, 0, 0.703], ["Ba", "2n", 0.2922, 0.5, 0.6817], ["Ba", "4o", 0.2078, 0.2307, 0.1838], ["Rh", "1a", 0, 0, 0], ["Ag", "1b", 0, 0.5, 0], ["Au", "2l", 0.5, 0.2442, 0.5]], "relaxed_in": "r²SCAN", "starting_structure": "a calculated one from the Alexandria database"}, "values": {"sites": {"Ba1": {"Vzz_1e21_V_per_m2": 5.0, "asymmetry": 0.84, "isotope": "137Ba", "quadrupole_coupling_size_MHz": 28.6, "highest_NQR_line_MHz": 15.8}, "Ba2": {"Vzz_1e21_V_per_m2": 5.02, "asymmetry": 0.15, "isotope": "137Ba", "quadrupole_coupling_size_MHz": 28.7, "highest_NQR_line_MHz": 14.4}, "Ba3": {"Vzz_1e21_V_per_m2": 4.87, "asymmetry": 0.75, "isotope": "137Ba", "quadrupole_coupling_size_MHz": 27.8, "highest_NQR_line_MHz": 15.1}, "Rh": {"Vzz_1e21_V_per_m2": 0.56, "asymmetry": 0.57}, "Ag": {"Vzz_1e21_V_per_m2": 3.46, "asymmetry": 0.57}, "Au": {"Vzz_1e21_V_per_m2": 6.32, "asymmetry": 0.31, "Vzz_axis": "along b", "isotope": "197Au", "quadrupole_coupling_size_MHz": 83.6, "highest_NQR_line_MHz": 42.4}}}, "ground_state": {"method": "r²SCAN", "program": "dft", "energy_above_hull_meV_per_atom": 12, "magnetic_order": "none"}, "notes_on_the_results": {"notes": ["By Löwdin's projections in the DFT code, Au's d orbitals hold 9.70 electrons, and dxy + dx²−y² − (dxz + dyz)/2 − dz² is 0.00, with z along the axis of Vzz. These counts move charge from anions to cations, so they compare only between sites with like neighbours, and to about 0.03 electron. A positive imbalance makes Vzz more positive, but uneven p orbitals, which aren't counted, often outweigh it.", "The gradient at Au is less sure than the known error says. Those of linear gold(I) were 11 to 38% too small, and those of square-planar gold(III) up to 1.9 mm/s off, most of all where the measured one is near zero.", "Where the asymmetry is near 1, Vzz's sign and axis say little."]}, "run_times": {"this_property": ["r²SCAN single point with electric field gradients (12 atoms, 320 k-points): 3.8 min on 4 vCPUs (Intel Xeon).", "r²SCAN single point with electric field gradients on a coarser k-mesh as a check (12 atoms, 160 k-points): 1.9 min on 4 vCPUs (Intel Xeon).", "r²SCAN single point (12 atoms, 160 k-points): 32 s on 16 vCPUs (AMD EPYC).", "Together these used 32 vCPU-minutes."]}}